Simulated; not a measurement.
{"material": "ZrO2 with Ge on 6.25% of the cation sites, as a (111) film at +1% biaxial strain", "wanted": "its permittivity, stiffness and piezoelectric constants", "series": ["Fluorite oxides with 2 Ge on cation sites, in a cell of 32 formula units, as a (111) film at +1% strain: the host changes", "ZrO2 with 2 X on cation sites, in a cell of 32 formula units, as a (111) film at +1% strain: the element X changes", "ZrO2 with 2 Ge on cation sites, in a cell of 32 formula units, as a (111) film: the strain changes"], "method": "Plane-wave PAW DFT in our DFT code, at 0 K, in a neutral periodic cell of 32 formula units, Zr30Ge2O64, with a smooth cutoff centred at 570 eV (510 in HSE06). Structures were searched with the learned potential PET-MAD, and relaxed on the forces of r²SCAN+rVV10. The cations are in one fixed quasi-random arrangement. The search for the tetragonal phase leans against forms in which Hf and Zr lose their eighth bond, so such a form can lie lower. The film is a bulk cell with no surfaces, whose plane is held at this strain from the same composition's stress-free polar phase (positive is tensile). It can stretch and shear out of that plane. The other phases are clamped to that plane, each in the lowest of the orientations that fit it best. One that wasn't found may last in an orientation that fits less well. Values in r²SCAN, PBEsol and LDA are each relaxed again in that functional, on its own lattice. Gaps are between the last filled and the first empty level on four k-points that include Γ, after a search for lower electronic states, and HSE06's are on the r²SCAN+rVV10 structures. Optical permittivities and Born charges are by perturbation theory, on k-points that our DFT code refines. The ions' harmonic response, the stiffness and the Berry phases are by finite differences on the k-point (¼, ¼, ¼).", "definitions": "Permittivities are relative and at fixed strain, stiffnesses are at fixed field, and piezoelectric constants are the proper ones. All are those of one domain, with no part from moving walls, hopping defects or a change of phase. Axes 1, 2 and 3 are x, y and z, which lie along or near each cell's a, b and c. In the polar phase a is the long axis, and c points along the polarisation as counted from the fluorite structure. The tetragonal phase has a cell like the fluorite's, and its fourfold axis is that of its largest shift, which is usually a. d33f is along the normal of the film, with the plane across it clamped. A mean is a third of the trace. Stiffnesses are the slopes of the stress in the strained state, and C13 is that of σ3. The effective polar frequency is that at which one vibration with all the Born charges' strength would give the ions' part of the permittivity. The shifts are means along axis 3, for a field or a strain along it, and linearity is tested only there. Coordinations are Hoppe's effective ones.", "known_errors": ["Mean errors of r²SCAN+rVV10 against measurements at room temperature, with marks that were set beforehand: monoclinic and polar fluorites' static permittivity, 17% on 4 values (mark 25%); bulk yttria-stabilised zirconia's static permittivity, 21% on 4 values (mark 20%) and 44% on 1 change with doping, which misses; doped tetragonal and cubic films' static permittivity, 41% on 6 values (mark 25%), which misses; yttria-stabilised zirconia's optical permittivity, 9% on 1 value (mark 10%).", "For HfO2 and its alloys alone, the sizes were off by these amounts: static permittivity −31 to +145% (8 values).", "For ZrO2 and its alloys alone, the sizes were off by these amounts: static permittivity −11 to +27% (6 values); optical permittivity +9% (1 value).", "Laboratories differ by up to about half on these permittivities. Stiffnesses, piezoelectric constants, strained films and uncompensated vacancies weren't checked against measurements.", "Against denser k-meshes, in one or two doped cells, the semilocal permittivities, stiffnesses and e33 moved by 0.2% at most, and the shears' e by under 2%, but the one k-point splits tetragonal HfO2's two equal principal values by up to 6%.", "In 16 polar cells VASP, along our DFT code's patterns of shifts, differed on average by 2.9% in the ions' part of ε33, 3.7% in e33 and 0.6% in C33.", "In 3 doped hafnias, the standard deviation between two or three quasi-random arrangements was 0 to 2% in the monoclinic phase's mean static permittivity, 1 to 5% in the polar one's, 18 to 39% in the tetragonal one's and 7 to 43% in e33.", "In 5 doped zirconias, the standard deviation between two or three quasi-random arrangements was 0 to 1% in the monoclinic phase's mean static permittivity, 1 to 10% in the polar one's, 2 to 7% in the tetragonal one's and 3 to 32% in e33."], "phases": {"polar orthorhombic (Pca2₁)": {"mean_static_permittivity": {"r²SCAN+rVV10": 27.9, "r²SCAN": 29.3, "PBEsol": 28.8, "LDA": 26.7}, "static_permittivity_normal_to_the_film": {"r²SCAN+rVV10": 28.7, "r²SCAN": 30.1, "PBEsol": 29.5, "LDA": 27.4}, "static_permittivity_11_22_33": {"r²SCAN+rVV10": [20.6, 30.6, 32.5], "r²SCAN": [21.0, 33.0, 34.0], "PBEsol": [21.9, 31.9, 32.7], "LDA": [20.8, 28.9, 30.4]}, "mean_optical_permittivity": {"r²SCAN+rVV10": 4.99, "r²SCAN": 4.96, "PBEsol": 5.45, "LDA": 5.44}, "e33_C_per_m2": {"r²SCAN+rVV10": -1.94, "r²SCAN": -1.88, "PBEsol": -1.81, "LDA": -1.94}, "e31_C_per_m2": {"r²SCAN+rVV10": -2.56, "r²SCAN": -2.89, "PBEsol": -2.44, "LDA": -1.88}, "e32_C_per_m2": {"r²SCAN+rVV10": -2.19, "r²SCAN": -2.14, "PBEsol": -2.09, "LDA": -2.04}, "e15_C_per_m2": {"r²SCAN+rVV10": -0.46, "r²SCAN": -0.54, "PBEsol": -0.46, "LDA": -0.31}, "e24_C_per_m2": {"r²SCAN+rVV10": 0.93, "r²SCAN": 0.97, "PBEsol": 0.92, "LDA": 0.96}, "d33f_pm_per_V": {"r²SCAN+rVV10": -1.85, "r²SCAN": -1.98, "PBEsol": -1.82, "LDA": -1.04}, "C11_C22_C33_GPa": {"r²SCAN+rVV10": [277, 365, 373], "r²SCAN": [243, 360, 369], "PBEsol": [274, 353, 361], "LDA": [325, 373, 377]}, "C23_C13_C12_GPa": {"r²SCAN+rVV10": [127, 83, 106], "r²SCAN": [126, 68, 94], "PBEsol": [125, 86, 107], "LDA": [133, 108, 130]}, "C44_C55_C66_GPa": {"r²SCAN+rVV10": [78, 52, 92], "r²SCAN": [75, 39, 82], "PBEsol": [74, 52, 91], "LDA": [79, 66, 104]}, "gap_eV": {"r²SCAN+rVV10": 4.33, "r²SCAN": 4.36, "PBEsol": 3.7, "LDA": 3.71, "HSE06": 5.47}, "lattice_constants_A": {"r²SCAN+rVV10": [5.328, 5.051, 5.075], "r²SCAN": [5.35, 5.062, 5.088], "PBEsol": [5.311, 5.041, 5.064], "LDA": [5.259, 5.006, 5.025]}, "what_explains_them_in_r²SCAN+rVV10": {"angles_deg": [91.0, 90.7, 90.7], "volume_per_cation_site_A3": 34.13, "density_g_per_cm3": 5.938, "by_element": {"Ge": {"coordination": 5.5, "bond_A": 1.917, "bader_charge_e": 2.52, "mean_born_charge_e": 4.46, "shift_against_O_pm_per_MV_per_cm": 0.59, "shift_against_O_pm_per_percent_of_strain": -0.32}, "Zr": {"coordination": 6.4, "bond_A": 2.136, "bader_charge_e": 2.69, "mean_born_charge_e": 5.36, "shift_against_O_pm_per_MV_per_cm": 1.22, "shift_against_O_pm_per_percent_of_strain": -1.39}, "O": {"coordination": 3.2, "bond_A": 2.117, "bader_charge_e": -1.34, "mean_born_charge_e": -2.65}}, "mean_stress_in_the_plane_GPa": 2.3, "anions'_mean_polar_shift_A": 0.222, "effective_polar_frequency_per_cm": 283, "ions'_part_of_the_permittivity_33": {"linear": 27.5, "between fields of ±1 MV/cm": 27.6}, "with_the_ions_clamped": {"e33_C_per_m2": 0.57, "C33_GPa": 428}, "ions'_part_of_e33_C_per_m2": {"linear": -2.51, "between strains of ±0.5%": -2.51}}}, "tetragonal (P4₂/nmc)": {"orientation": "It has its fourfold axis at about 55° to the film's normal.", "mean_static_permittivity": {"r²SCAN+rVV10": 41.0, "r²SCAN": 41.5, "PBEsol": 43.7, "LDA": 36.4}, "static_permittivity_normal_to_the_film": {"r²SCAN+rVV10": 32.7, "r²SCAN": 34.3, "PBEsol": 34.2, "LDA": 31.5}, "static_permittivity's_principal_values": {"r²SCAN+rVV10": [19.0, 41.4, 62.5], "r²SCAN": [19.0, 43.6, 61.9], "PBEsol": [20.4, 43.3, 67.4], "LDA": [21.0, 39.3, 48.9]}, "mean_optical_permittivity": {"r²SCAN+rVV10": 5.01, "r²SCAN": 4.98, "PBEsol": 5.48, "LDA": 5.49}, "gap_eV": {"r²SCAN+rVV10": 4.66, "r²SCAN": 4.68, "PBEsol": 4.1, "LDA": 4.08, "HSE06": 5.81}, "lattice_constants_A": {"r²SCAN+rVV10": [5.235, 5.078, 5.094], "r²SCAN": [5.253, 5.086, 5.108], "PBEsol": [5.212, 5.068, 5.084], "LDA": [5.15, 5.032, 5.05]}, "share_of_Hf_and_Zr_with_eight_bonds_of_those_that_vacancies_allow": {"r²SCAN+rVV10": 0.93, "r²SCAN": 0.8, "PBEsol": 1.0, "LDA": 1.0}, "what_explains_them_in_r²SCAN+rVV10": {"angles_deg": [90.4, 91.6, 91.5], "volume_per_cation_site_A3": 33.83, "density_g_per_cm3": 5.991, "by_element": {"Ge": {"coordination": 4.0, "bond_A": 1.799, "bader_charge_e": 2.48, "mean_born_charge_e": 3.88, "shift_against_O_pm_per_MV_per_cm": 0.75}, "Zr": {"coordination": 6.4, "bond_A": 2.142, "bader_charge_e": 2.7, "mean_born_charge_e": 5.4, "shift_against_O_pm_per_MV_per_cm": 1.97}, "O": {"coordination": 3.0, "bond_A": 2.101, "bader_charge_e": -1.34, "mean_born_charge_e": -2.65}}, "mean_stress_in_the_plane_GPa": 2.0, "anions'_mean_tetragonal_shift_along_a_b_c_A": [0.3, 0.0, 0.08], "effective_polar_frequency_per_cm": 226, "ions'_part_of_the_permittivity_33": {"linear": 45.8, "between fields of ±1 MV/cm": 45.8}}}, "monoclinic (P2₁/c)": {"not_found": "It relaxed to a structure nearer to the tetragonal phase. It ended 0.21 Å rms from the pure tetragonal phase, with 0 atoms over 0.7 Å from its sites, and 16% of the way to the antipolar phase."}}, "changes": {"from": "ZrO2 with Ge on 6.25% of the cation sites, as a (111) film at 0% biaxial strain", "the polar phase's static permittivity normal to the film": {"r²SCAN+rVV10": 0.8, "r²SCAN": 1.2, "PBEsol": 0.7, "LDA": 0.9, "methods_agree_on_the_sign": "yes"}, "the polar phase's e33, in C/m²": {"r²SCAN+rVV10": 0.05, "r²SCAN": -0.04, "PBEsol": 0.06, "LDA": 0.12, "methods_agree_on_the_sign": "no"}, "the polar phase's d33 with its plane clamped, in pm/V": {"r²SCAN+rVV10": 1.91, "r²SCAN": 2.25, "PBEsol": 1.91, "LDA": 1.43, "methods_agree_on_the_sign": "yes"}, "the tetragonal phase's static permittivity normal to the film, with its fourfold axis at about 55° to the film's normal": {"r²SCAN+rVV10": -7.6, "r²SCAN": -10.0, "PBEsol": -7.4, "LDA": -3.1, "methods_agree_on_the_sign": "yes"}}, "r²SCAN+rVV10_structure_of_the_polar_phase": {"cell_A": [[10.655, -0.084, -0.089], [-0.042, 10.101, -0.089], [-0.042, -0.084, 10.15]], "fractional_positions": {"Ge": "0.9677 0.0042 0.9916; 0.7793 0.5064 0.7367", "Zr": "0.9841 0.9895 0.4999; 0.0119 0.7666 0.7588; 0.0180 0.7603 0.2456; 0.9780 0.4910 0.9954; 0.9927 0.4954 0.4981; 0.0124 0.2522 0.7407; 0.0142 0.2520 0.2464; 0.7614 0.9931 0.7512; 0.7683 0.9974 0.2440; 0.7351 0.7465 0.9917; 0.7365 0.7597 0.4983; 0.7692 0.4920 0.2558; 0.7291 0.2628 0.9982; 0.7404 0.2647 0.5097; 0.4906 0.9886 0.0007; 0.4883 0.9911 0.5019; 0.5095 0.7487 0.7461; 0.5186 0.7539 0.2494; 0.4779 0.4865 0.0065; 0.4847 0.4943 0.5028; 0.5107 0.2566 0.7506; 0.5198 0.2580 0.2567; 0.2667 0.9945 0.7556; 0.2712 0.9919 0.2523; 0.2374 0.7553 0.0051; 0.2338 0.7597 0.5050; 0.2590 0.4954 0.7528; 0.2625 0.4882 0.2526; 0.2318 0.2477 0.0002; 0.2391 0.2557 0.4998", "O": "0.8565 0.8636 0.8752; 0.8856 0.8590 0.6238; 0.8613 0.8583 0.3684; 0.9134 0.8802 0.1174; 0.9223 0.5994 0.8220; 0.8167 0.5936 0.5796; 0.9326 0.5965 0.3308; 0.8225 0.6005 0.0856; 0.8317 0.3828 0.8671; 0.8936 0.3690 0.6264; 0.8663 0.3566 0.3749; 0.8865 0.3556 0.1190; 0.9302 0.0984 0.8382; 0.8281 0.1041 0.5894; 0.9327 0.0940 0.3300; 0.8212 0.0943 0.0678; 0.6077 0.8784 0.8712; 0.6379 0.8961 0.6217; 0.6139 0.8931 0.3724; 0.6505 0.8826 0.1207; 0.6818 0.6351 0.8168; 0.5687 0.6626 0.5695; 0.6819 0.6542 0.3263; 0.5698 0.6525 0.0722; 0.5860 0.3678 0.8957; 0.6522 0.4014 0.6494; 0.6167 0.3927 0.3888; 0.6372 0.3927 0.1351; 0.6758 0.1491 0.8293; 0.5744 0.1632 0.5748; 0.6876 0.1585 0.3303; 0.5751 0.1487 0.0877; 0.3564 0.8584 0.8771; 0.3876 0.8607 0.6284; 0.3644 0.8565 0.3782; 0.4011 0.8594 0.1261; 0.4260 0.5935 0.8315; 0.3218 0.5988 0.5822; 0.4325 0.5902 0.3259; 0.3158 0.5912 0.0820; 0.3444 0.3615 0.8778; 0.3902 0.3628 0.6280; 0.3642 0.3587 0.3784; 0.3863 0.3508 0.1293; 0.4308 0.0949 0.8319; 0.3239 0.0955 0.5802; 0.4351 0.0952 0.3312; 0.3205 0.0877 0.0739; 0.0956 0.9018 0.9005; 0.1352 0.8942 0.6369; 0.1130 0.8912 0.3843; 0.1611 0.8664 0.1467; 0.1737 0.6613 0.8279; 0.0696 0.6590 0.5827; 0.1798 0.6501 0.3346; 0.0685 0.6484 0.0759; 0.0964 0.3889 0.8701; 0.1415 0.3909 0.6216; 0.1135 0.3884 0.3727; 0.1357 0.3803 0.1222; 0.1791 0.1583 0.8192; 0.0730 0.1554 0.5713; 0.1833 0.1563 0.3220; 0.0659 0.1326 0.0731"}}, "run_times": ["one phase's search with PET-MAD, and its r²SCAN+rVV10 relaxations in our DFT code, 3 runs (96 atoms): 198 to 278 s each on 4 vCPUs (AMD EPYC).", "one phase's search with PET-MAD, and its r²SCAN+rVV10 relaxations in our DFT code, 3 runs (96 atoms): 180 to 266 s each on 8 vCPUs (AMD EPYC).", "one phase's r²SCAN+rVV10 relaxations in our DFT code as a clamped film, with starts and steps from PET-MAD, 3 runs (96 atoms): 242 to 503 s each on 8 vCPUs (AMD EPYC).", "r²SCAN+rVV10 relaxations and responses to fields and strains, for 2 phases, in our DFT code (96 atoms): 2,387 s on 16 vCPUs (AMD EPYC).", "the phases relaxed again in r²SCAN, in our DFT code, with steps from PET-MAD (96 atoms): 238 s on 8 vCPUs (AMD EPYC).", "r²SCAN relaxations and responses to fields and strains, for 2 phases, in our DFT code (96 atoms): 2,683 s on 16 vCPUs (Intel Xeon).", "the phases relaxed again in PBEsol, in our DFT code, with steps from PET-MAD (96 atoms): 132 s on 8 vCPUs (AMD EPYC).", "PBEsol relaxations and responses to fields and strains, for 2 phases, in our DFT code (96 atoms): 1,111 s on 16 vCPUs (AMD EPYC).", "the phases relaxed again in LDA, in our DFT code, with steps from PET-MAD (96 atoms): 206 s on 8 vCPUs (AMD EPYC).", "LDA relaxations and responses to fields and strains, for 2 phases, in our DFT code (96 atoms): 762 s on 16 vCPUs (AMD EPYC).", "HSE06 single points in our DFT code, with a search for lower electronic states (96 atoms): 17 s on one H200."]}